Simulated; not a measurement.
{"formula": "ZrNb2AlB8", "space_group": "P6/mmm", "property": "orbital make-up of the electronic states", "method": {"name": "r²SCAN, with Löwdin's projections of the states", "program": "our DFT code", "known_error": "In our tests on 61 crystals, our DFT code and VASP agreed within 0.05 eV on a centre and 1 point on a share nine times in ten, but another choice of orbitals often changes a share by 10 to 60% of itself, and typically moves a centre by 0.1 eV, or by 0.3 for an early metal's d and 0.7 for a metal's p."}, "notes": ["Our DFT code projects the states on free atoms' orbitals, made orthogonal by Löwdin's method, and our own script averages over energy, so counts and shares are approximate.", "A shell's centre is the mean energy of the middle 80% of its filled states, over all its element's atoms, and its marks are the means around their 10% and 90% points. Its count includes its share of the bonds, so a formally empty shell has one too.", "Energies are from the Fermi level, and states are counted down to −17 eV. A shell may have gaps between its marks, so its centre is a mean and needn't be a level. Weight in a distant band can pull a mark far out, and the centre too.", "Densities of states are of both spins, and are converged to about 5%, except beside narrow peaks and in dips. Those at the Fermi level are averaged over about 0.1 eV, so beside a steep edge they take in its tail.", "The rest of the states lies in shells that aren't named, such as most elements' outer s, or in no orbital, as between the atoms. Most metals' empty p shells aren't projected on, so their neighbours' counts and shares take in part of that weight."], "structure": {"cell": {"a": 3.061, "c": 13.798}, "sites": [["Zr", "1a", 0, 0, 0], ["Nb", "2e", 0, 0, 0.252], ["Al", "1b", 0, 0, 0.5], ["B", "4h", "1/3", "2/3", 0.1313], ["B", "4h", "1/3", "2/3", 0.3824]], "relaxed_in": "r²SCAN", "starting_structure": "a calculated one, made by putting other elements into a structure from the Materials Project or the Crystallography Open Database and relaxing it with the learned potential PET-OMat"}, "values": {"filled_shells": {"Zr 4d": {"electrons_per_atom": 3.0, "centre_eV": -4.09, "lower_mark_eV": -9.6, "upper_mark_eV": -1.2}, "Nb 4d": {"electrons_per_atom": 4.0, "centre_eV": -4.18, "lower_mark_eV": -9.4, "upper_mark_eV": -0.9}, "Al 3p": {"electrons_per_atom": 1.4, "centre_eV": -8.69, "lower_mark_eV": -13.8, "upper_mark_eV": -3.4}, "B 2p": {"electrons_per_atom": 2.6, "centre_eV": -5.75, "lower_mark_eV": -10.6, "upper_mark_eV": -2.7}}, "states_at_the_fermi_level_per_eV_per_atom": 0.22, "mean_states_per_eV_per_atom_in_ranges_from_the_fermi_level": {"−1.5 to 0 eV": 0.14, "−0.3 to 0 eV": 0.2, "0 to 0.3 eV": 0.22, "0 to 1.5 eV": 0.3}, "shares_at_the_fermi_level_percent": {"Nb 4d": 53, "B 2p": 26, "Zr 4d": 15, "Al 3p": 1, "the rest": 6}, "states_at_the_fermi_level_per_eV_per_atom_of_its_element": {"Zr 4d": 0.39, "Nb 4d": 0.7, "Al 3p": 0.024, "B 2p": 0.084}}, "ground_state": {"method": "r²SCAN", "program": "our DFT code", "energy_above_hull_meV_per_atom": 39, "magnetic_order": "none"}, "notes_on_the_results": {"notes": ["Within 1.5 eV of the Fermi level the density of states, per eV and atom and averaged over about 0.1 eV, is highest (0.38) at +0.90 eV. Within 1.5 eV of the Fermi level it is lowest (0.089) at −0.80 eV."]}, "run_times": {"this_property": ["Our DFT code, r²SCAN single point with density of states (12 atoms, 507 k-points, 3,125-point k-mesh for the density of states): 9 s on 16 vCPUs (AMD EPYC)."]}}